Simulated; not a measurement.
{"material": "amorphous SiO₂/largely crystalline HfO₂ with an oxide layer of 75% Pr and 25% Ba", "family": "dipole layers between amorphous silica and largely crystalline hafnia", "design": {"dopant": "Ba", "codopant": "Pr", "share": 75}, "added_cations_1e14_per_cm2": {"Ba": 1.81, "Pr": 5.44}, "method": "Learned potentials made this structure. NEP89 quenched the two films, and PET-MAD relaxed them, and then, with every mass set to 25 u, melted the middle of the stack at 5000 K, held it at 3200 K for 4.5 ps, cooled it to 1400 K in 9 ps and then to 100 K, and relaxed it. r²SCAN in our DFT code at 500 eV (PAW, Γ point, dipole correction) then relaxed it for up to 12 steps, towards 0.12 eV/Å. Atoms tagged 0 stayed where the potentials put them, and those tagged 2 moved as one body. The undoped stacks' and crystalline oxides' values were calculated beforehand in our DFT code, with the same PAW files. A threshold shift is the vacuum step of a blank, which is the same stack with a layer of HfO₂, less this stack's. The learned potential is poor for open 4f shells, so it melted La in place of Pr, and only the DFT relaxation tells the two apart. There Pr is trivalent, with its 4f electrons held in the core, so their levels are left out of the gap.", "check_against_measurements": "This method missed its check: for six elements, differences between mean shifts were 0.32 V off, where 0.25 was allowed and predicting no change gives 0.44. That supports a large change's direction, and not its size. The other quantities are unchecked. No measured shift was compared for Ba. No measured shift was compared for Pr.", "limits": "There is no silicon channel, gate metal or fixed charge, and the layer was put at the interface by hand. The potentials have no explicit long-range electrostatics. PET-MAD's energies favour large dipoles more than r²SCAN's do, so it probably exaggerates differences between layers. The slab's free faces can set its gap. The melt's height is fixed by an assumed volume for each oxide, which the added thickness mostly repeats.", "note": "This is one small glass. Its step scatters from glass to glass by 0.6 to 1.2 V, depending on the layer, so only the mean of many is a prediction. A state's shares are as our DFT code divides it among the atoms, and another division would give other shares.", "caution": "Some of these results are doubtful; see the notes after them.", "zero_of_the_shifts": "The blank only adds HfO₂ to HfO₂, which should shift nothing, yet its vacuum step lies 0.26 ± 0.05 V from that of the stack with no layer, for an unknown cause. So the zero of these shifts is unsure by about that much, and those from the blank were mostly more negative than the measured ones.", "threshold_shift_of_all_cells_V": {"mean": -0.905, "standard_error": 0.081, "cells": 128, "mean_from_the_stack_with_no_layer": -0.641}, "r2SCAN": {"vacuum_step_hafnia_less_silica_eV": -0.8, "slab_gap_eV": 3.658, "highest_filled_state_shares": {"O": 0.95, "Si": 0.03, "Hf": 0.0, "Pr": 0.01, "Ba": 0.01}, "lowest_empty_state_shares": {"O": 0.41, "Si": 0.0, "Hf": 0.57, "Pr": 0.02, "Ba": 0.0}, "threshold_shift_V": -0.596, "largest_force_left_eV_per_angstrom": 0.331, "dopants": {"Ba": {"effective_coordination_number": 5.85, "oxygen_bond_angstrom": 2.73, "share_of_its_oxygens_on_Si": 0.67, "share_of_its_oxygens_on_Hf": 0.42}, "Pr": {"effective_coordination_number": 6.09, "oxygen_bond_angstrom": 2.422, "share_of_its_oxygens_on_Si": 0.39, "share_of_its_oxygens_on_Hf": 0.73}}, "Si_O_Si_bridges": 41, "oxygens_on_one_Si": 14, "O_O_bonds": 0}, "structure_from_the_learned_potentials": {"cell_angstrom": [10.5, 10.5, 30.0], "elements": "O O Si O Si O O O O O Si Si O O O O O O O Si O O Si O O O O O Si O O O O Si O Si O Si O O Si O O O Si O O O Si O Si Si Si Si Si O O O O O O O O O Si Si Si Si O Si O Si O O O Hf O O O O O O O Hf Hf O O O O O Hf Hf O O O O O O Hf Hf O O Hf O Hf O O Hf Hf O Hf Hf O O Hf O Hf O O Hf O O O O O O Hf O Hf O O Hf O O O Hf O Hf Hf O O Hf Hf O Pr O O O O O Pr O Pr O Pr Pr Ba Pr O Ba O O O", "tags": "1110110010000111110001001100101010111010100110110100000000110000011111112122121211122221112122111121111112211221122212222121222211221112112221121111111111111111111", "positions_angstrom": [[2.703, 3.578, 12.075], [10.245, 4.598, 9.761], [1.276, 0.719, 9.526], [2.556, 7.418, 8.943], [0.939, 0.811, 14.504], [4.79, 0.342, 15.703], [2.048, 0.667, 8.116], [3.734, 3.728, 6.182], [1.195, 9.644, 10.07], [0.396, 8.59, 7.898], [4.088, 7.032, 8.593], [5.14, 9.681, 7.064], [4.251, 5.845, 7.505], [10.298, 10.495, 13.807], [2.02, 1.502, 10.713], [7.258, 3.642, 12.557], [0.18, 7.263, 10.215], [0.922, 5.456, 11.931], [7.866, 5.01, 7.793], [4.957, 4.532, 6.867], [5.914, 10.472, 8.265], [8.391, 10.455, 9.272], [1.022, 4.642, 8.756], [4.654, 8.32, 7.803], [9.431, 2.823, 13.531], [6.712, 9.121, 10.592], [7.579, 8.41, 8.094], [7.849, 2.363, 8.533], [8.175, 2.261, 12.697], [9.134, 9.117, 6.022], [0.358, 1.745, 15.756], [1.551, 3.405, 7.844], [7.087, 4.383, 10.118], [1.189, 8.236, 9.246], [3.357, 9.998, 17.539], [10.214, 5.813, 10.853], [4.705, 8.199, 12.337], [7.139, 3.821, 8.613], [3.546, 5.97, 11.911], [9.204, 5.132, 5.65], [2.437, 4.99, 11.373], [6.347, 9.361, 5.988], [3.873, 10.435, 6.39], [2.282, 4.932, 9.76], [3.238, 0.478, 16.242], [7.524, 7.031, 5.907], [6.213, 6.013, 12.07], [9.387, 8.156, 14.579], [2.306, 0.413, 6.532], [10.376, 1.485, 9.273], [7.704, 5.474, 6.245], [7.001, 9.549, 9.088], [0.225, 5.644, 6.038], [2.143, 3.384, 6.302], [7.676, 8.526, 6.469], [5.615, 3.677, 8.084], [6.231, 4.824, 5.838], [2.024, 1.841, 5.799], [4.925, 6.771, 9.924], [8.592, 1.853, 11.13], [0.423, 7.21, 5.582], [0.58, 5.734, 7.632], [1.295, 9.807, 5.867], [1.266, 4.502, 5.473], [0.193, 8.676, 6.307], [4.895, 6.851, 11.556], [10.114, 6.984, 15.362], [8.773, 1.477, 9.564], [9.414, 5.574, 14.857], [7.32, 4.935, 11.603], [7.439, 0.942, 13.304], [2.661, 1.935, 12.141], [9.168, 6.887, 22.692], [0.336, 5.747, 20.761], [7.418, 9.639, 24.465], [5.671, 8.35, 24.086], [3.764, 6.059, 20.834], [2.173, 4.367, 22.502], [3.758, 0.361, 20.854], [3.922, 1.957, 24.524], [1.744, 1.218, 18.675], [6.403, 4.875, 15.942], [6.465, 10.316, 18.125], [9.175, 3.108, 24.09], [0.42, 0.523, 22.991], [5.676, 4.358, 22.505], [0.424, 1.957, 24.519], [9.949, 7.145, 17.025], [0.454, 0.582, 20.961], [7.757, 2.865, 20.321], [9.169, 8.351, 24.084], [9.435, 9.805, 20.284], [3.916, 9.641, 24.46], [7.42, 7.199, 24.512], [0.712, 4.408, 16.489], [2.922, 2.056, 16.48], [8.916, 5.407, 18.872], [2.546, 4.131, 18.2], [7.42, 5.768, 22.986], [7.819, 1.617, 18.672], [4.929, 8.689, 19.421], [3.808, 7.338, 16.936], [5.62, 10.478, 20.044], [1.791, 6.52, 18.778], [2.138, 1.713, 20.454], [3.917, 7.201, 24.512], [3.92, 4.396, 24.458], [2.301, 4.837, 20.117], [9.359, 4.099, 20.314], [0.416, 9.642, 24.456], [3.919, 5.77, 22.986], [5.309, 6.514, 15.802], [7.355, 5.274, 20.963], [7.424, 1.955, 24.527], [3.921, 0.523, 22.998], [0.422, 4.398, 24.453], [2.274, 5.896, 16.816], [5.674, 9.609, 22.507], [2.171, 6.889, 22.688], [5.675, 3.105, 24.092], [2.173, 1.637, 22.704], [7.286, 2.41, 16.972], [5.67, 6.883, 22.695], [0.561, 8.647, 19.863], [2.168, 9.613, 22.502], [9.172, 4.362, 22.502], [2.173, 3.109, 24.088], [5.673, 1.634, 22.71], [5.137, 9.117, 17.105], [9.17, 0.161, 18.526], [9.171, 1.637, 22.706], [7.422, 0.52, 22.999], [5.686, 1.893, 19.335], [8.59, 8.028, 19.761], [7.489, 0.205, 20.762], [2.169, 8.353, 24.081], [2.167, 10.425, 15.134], [5.784, 3.637, 20.482], [0.419, 5.772, 22.98], [7.425, 4.395, 24.46], [9.164, 9.612, 22.505], [10.206, 6.993, 19.028], [1.076, 2.652, 17.495], [0.421, 7.202, 24.508], [4.958, 3.254, 17.023], [5.647, 8.433, 15.157], [1.628, 1.85, 13.417], [0.848, 3.313, 20.333], [6.366, 7.324, 17.32], [4.004, 1.198, 12.463], [8.517, 4.466, 16.695], [3.643, 3.228, 20.542], [2.758, 8.354, 20.312], [5.651, 4.66, 18.852], [0.619, 4.116, 14.153], [5.354, 10.108, 13.301], [8.613, 10.229, 15.795], [6.522, 6.843, 19.528], [1.237, 6.675, 15.221], [9.048, 9.18, 12.008], [9.596, 2.886, 18.408], [8.781, 5.796, 11.585], [3.753, 5.047, 15.782]]}, "structure_after_r2SCAN": {"cell_angstrom": [10.5, 10.5, 30.0], "elements": "O O Si O Si O O O O O Si Si O O O O O O O Si O O Si O O O O O Si O O O O Si O Si O Si O O Si O O O Si O O O Si O Si Si Si Si Si O O O O O O O O O Si Si Si Si O Si O Si O O O Hf O O O O O O O Hf Hf O O O O O Hf Hf O O O O O O Hf Hf O O Hf O Hf O O Hf Hf O Hf Hf O O Hf O Hf O O Hf O O O O O O Hf O Hf O O Hf O O O Hf O Hf Hf O O Hf Hf O Pr O O O O O Pr O Pr O Pr Pr Ba Pr O Ba O O O", "tags": "1110110010000111110001001100101010111010100110110100000000110000011111112122121211122221112122111121111112211221122212222121222211221112112221121111111111111111111", "positions_angstrom": [[2.602, 3.472, 12.063], [10.248, 4.592, 9.753], [1.248, 0.704, 9.485], [2.556, 7.418, 8.943], [0.892, 0.675, 14.448], [4.678, -0.074, 15.17], [2.048, 0.667, 8.116], [3.734, 3.728, 6.182], [1.162, 9.647, 10.065], [0.396, 8.59, 7.898], [4.088, 7.032, 8.593], [5.14, 9.681, 7.064], [4.251, 5.845, 7.505], [10.134, 10.467, 13.855], [2.015, 1.512, 10.608], [7.275, 3.656, 12.52], [0.202, 7.246, 10.197], [0.94, 5.394, 11.888], [7.866, 5.01, 7.793], [4.957, 4.532, 6.867], [5.914, 10.472, 8.265], [8.356, 10.476, 9.33], [1.022, 4.642, 8.756], [4.654, 8.32, 7.803], [9.391, 2.794, 13.579], [6.647, 9.142, 10.589], [7.579, 8.41, 8.094], [7.849, 2.363, 8.533], [8.209, 2.278, 12.625], [9.134, 9.117, 6.022], [0.504, 1.883, 15.502], [1.551, 3.405, 7.844], [7.046, 4.411, 10.104], [1.189, 8.236, 9.246], [3.662, 9.736, 17.288], [10.218, 5.809, 10.855], [4.466, 8.133, 12.155], [7.139, 3.821, 8.613], [3.631, 5.756, 11.877], [9.204, 5.132, 5.65], [2.436, 4.904, 11.338], [6.347, 9.361, 5.988], [3.873, 10.435, 6.39], [2.306, 4.9, 9.73], [3.279, 0.222, 16.022], [7.524, 7.031, 5.907], [6.203, 6.028, 12.131], [9.936, 7.863, 13.879], [2.306, 0.413, 6.532], [10.361, 1.443, 9.152], [7.704, 5.474, 6.245], [7.001, 9.549, 9.088], [0.225, 5.644, 6.038], [2.143, 3.384, 6.302], [7.676, 8.526, 6.469], [5.615, 3.677, 8.084], [6.231, 4.824, 5.838], [2.024, 1.841, 5.799], [4.958, 6.689, 9.881], [8.762, 2.016, 11.07], [0.423, 7.21, 5.582], [0.58, 5.734, 7.632], [1.295, 9.807, 5.867], [1.266, 4.502, 5.473], [0.193, 8.676, 6.307], [4.85, 6.776, 11.503], [10.571, 6.735, 14.777], [8.79, 1.501, 9.547], [9.733, 5.383, 14.44], [7.325, 4.955, 11.584], [7.434, 0.924, 13.002], [2.724, 1.815, 12.023], [9.435, 6.619, 22.08], [0.59, 5.45, 20.119], [7.686, 9.372, 23.854], [5.938, 8.083, 23.474], [4.079, 5.82, 20.26], [2.44, 4.099, 21.89], [4.007, 0.055, 20.248], [4.19, 1.689, 23.913], [2.013, 0.922, 18.095], [6.732, 4.701, 15.411], [6.718, 10.028, 17.55], [9.442, 2.84, 23.478], [0.687, 0.255, 22.38], [5.944, 4.091, 21.894], [0.691, 1.689, 23.907], [10.437, 7.148, 16.399], [0.708, 0.352, 20.359], [7.958, 2.599, 19.797], [9.436, 8.084, 23.473], [9.702, 9.524, 19.688], [4.183, 9.373, 23.848], [7.687, 6.932, 23.901], [1.001, 4.356, 16.242], [3.163, 1.855, 16.08], [9.159, 5.22, 18.136], [3.068, 4.0, 17.632], [7.687, 5.5, 22.374], [8.023, 1.349, 18.136], [5.273, 8.32, 18.895], [4.187, 7.167, 16.22], [5.872, 10.15, 19.451], [2.162, 6.346, 18.222], [2.414, 1.42, 19.868], [4.185, 6.934, 23.9], [4.188, 4.129, 23.846], [2.628, 4.626, 19.522], [9.487, 3.941, 19.652], [0.683, 9.374, 23.845], [4.186, 5.502, 22.374], [5.706, 6.318, 15.054], [7.702, 5.045, 20.337], [7.692, 1.687, 23.915], [4.188, 0.255, 22.386], [0.689, 4.13, 23.842], [2.696, 5.702, 16.269], [5.941, 9.342, 21.896], [2.438, 6.622, 22.076], [5.942, 2.837, 23.481], [2.44, 1.369, 22.092], [7.402, 2.098, 16.446], [5.937, 6.616, 22.084], [0.827, 8.375, 19.302], [2.435, 9.345, 21.89], [9.44, 4.094, 21.891], [2.44, 2.841, 23.476], [5.941, 1.366, 22.099], [5.371, 8.875, 16.487], [9.43, -0.066, 17.979], [9.438, 1.37, 22.094], [7.689, 0.252, 22.387], [5.899, 1.595, 18.789], [8.876, 7.783, 19.036], [7.743, -0.075, 20.158], [2.436, 8.086, 23.47], [1.953, 10.183, 15.207], [5.999, 3.342, 19.895], [0.687, 5.504, 22.368], [7.692, 4.128, 23.849], [9.432, 9.345, 21.894], [10.532, 6.743, 18.38], [1.359, 2.593, 17.225], [0.688, 6.934, 23.896], [5.203, 3.089, 16.432], [6.142, 8.328, 14.545], [1.702, 1.503, 13.249], [1.21, 3.074, 19.423], [6.725, 7.154, 16.611], [4.162, 1.239, 12.192], [8.793, 3.931, 15.988], [3.904, 2.958, 19.983], [3.062, 8.117, 19.728], [5.927, 4.39, 18.284], [0.907, 3.827, 13.949], [5.517, 10.023, 12.843], [8.73, 9.278, 15.7], [6.848, 6.546, 18.801], [1.654, 6.298, 14.609], [9.212, 9.232, 11.897], [9.721, 2.666, 17.919], [8.757, 5.822, 11.517], [4.116, 4.848, 15.162]]}, "notes_on_the_results": {"known_limit": "Where our DFT code holds a lanthanide's 4f shell in the core, it uses pslibrary's PAW files with an added f projector. That projector was set by agreement with VASP, so a repeat in VASP isn't wholly independent. "}, "run_times": ["melt and quench of 2 cells with the learned potential PET-MAD, 64 runs (163 atoms): 4,009 to 5,451 s each on 4 vCPUs (AMD EPYC).", "r²SCAN relaxation in our DFT code, 128 runs (163 atoms): 138 to 1,197 s each on 16 vCPUs (AMD EPYC, Intel Xeon).", "HSE06 single point in our DFT code, 4 runs (163 atoms): 580 to 788 s each on 16 vCPUs (AMD EPYC)."]}